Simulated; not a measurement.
{"material": "amorphous SiO₂/largely crystalline HfO₂ with an oxide layer of 75% Mg and 25% Ge", "family": "dipole layers between amorphous silica and largely crystalline hafnia", "design": {"dopant": "Ge", "codopant": "Mg", "share": 75}, "added_cations_1e14_per_cm2": {"Ge": 1.81, "Mg": 5.44}, "method": "Learned potentials made this structure. NEP89 quenched the two films, and PET-MAD relaxed them, and then, with every mass set to 25 u, melted the middle of the stack at 5000 K, held it at 3200 K for 4.5 ps, cooled it to 1400 K in 9 ps and then to 100 K, and relaxed it. r²SCAN at 500 eV (PAW, Γ point, dipole correction) then relaxed it for up to 12 steps, towards 0.12 eV/Å. Atoms tagged 0 stayed where the potentials put them, and those tagged 2 moved as one body. The undoped stacks' and crystalline oxides' values were calculated beforehand in the DFT code, with the same PAW files. A threshold shift is the vacuum step of a blank, which is the same stack with a layer of HfO₂, less this stack's.", "check_against_measurements": "This method missed its check: for six elements, differences between mean shifts were 0.32 V off, where 0.25 was allowed and predicting no change gives 0.44. That supports a large change's direction, and not its size. The other quantities are unchecked. No measured shift was compared for Ge.", "limits": "There is no silicon channel, gate metal or fixed charge, and the layer was put at the interface by hand. The potentials have no explicit long-range electrostatics. PET-MAD's energies favour large dipoles more than r²SCAN's do, so it probably exaggerates differences between layers. The slab's free faces can set its gap. The melt's height is fixed by an assumed volume for each oxide, which the added thickness mostly repeats.", "note": "This is one small glass. Its step scatters from glass to glass by 0.6 to 1.2 V, depending on the layer, so only the mean of many is a prediction. A state's shares are as the DFT code divides it among the atoms, and another division would give other shares.", "zero_of_the_shifts": "The blank only adds HfO₂ to HfO₂, which should shift nothing, yet its vacuum step lies 0.26 ± 0.05 V from that of the stack with no layer, for an unknown cause. So the zero of these shifts is unsure by about that much, and those from the blank were mostly more negative than the measured ones.", "threshold_shift_of_all_cells_V": {"mean": -0.305, "standard_error": 0.086, "cells": 127, "mean_from_the_stack_with_no_layer": -0.042}, "r2SCAN": {"vacuum_step_hafnia_less_silica_eV": -0.148, "slab_gap_eV": 3.68, "highest_filled_state_shares": {"O": 0.95, "Si": 0.0, "Hf": 0.05, "Mg": 0.0, "Ge": 0.0}, "lowest_empty_state_shares": {"O": 0.62, "Si": 0.04, "Hf": 0.18, "Mg": 0.09, "Ge": 0.07}, "threshold_shift_V": -1.142, "largest_force_left_eV_per_angstrom": 0.101, "dopants": {"Ge": {"effective_coordination_number": 3.96, "oxygen_bond_angstrom": 1.752, "share_of_its_oxygens_on_Si": 0.0, "share_of_its_oxygens_on_Hf": 0.75}, "Mg": {"effective_coordination_number": 3.98, "oxygen_bond_angstrom": 2.037, "share_of_its_oxygens_on_Si": 0.17, "share_of_its_oxygens_on_Hf": 0.78}}, "Si_O_Si_bridges": 44, "oxygens_on_one_Si": 8, "O_O_bonds": 0}, "structure_from_the_learned_potentials": {"cell_angstrom": [10.5, 10.5, 28.0], "elements": "O O O Si O Si Si Si Si O O O Si O O Si O O Si O Si O O Si O Si O Si O Si O O O O O Si O O Si O Si O O O O O O Si O O O O O O O Si O Si Si Si Si O Si O O O O O Si O O O O Hf O Hf Hf O O O O O O O O O Hf Hf O O O Hf O Hf O O O O Hf O Hf O O O Hf O Hf Hf O O O O Hf Hf Hf O Hf Hf O Hf O O O Hf Hf Hf O O O Hf O Hf O O O O O O O O Hf O O O Mg O O O O Mg Ge O Ge Mg Mg Mg O Mg O O O O", "tags": "101001111001011111000011000010001111110101010010000100011110101101010100221221221222211121211122222122112111212212211112111122121221112121111222111111111111111111", "positions_angstrom": [[2.67, 5.305, 10.14], [8.64, 5.703, 7.429], [2.414, 9.851, 8.821], [5.654, 4.928, 6.619], [6.681, 10.021, 8.728], [5.886, 0.88, 9.019], [10.338, 3.099, 11.165], [3.149, 4.515, 11.483], [1.534, 4.773, 9.108], [6.353, 4.644, 8.065], [8.553, 8.902, 7.31], [0.929, 2.339, 12.08], [1.719, 0.686, 8.41], [9.181, 2.046, 10.816], [7.488, 5.971, 11.708], [10.246, 8.904, 10.836], [4.704, 0.374, 10.05], [0.106, 9.858, 12.076], [2.967, 1.622, 5.84], [2.766, 3.223, 5.529], [8.082, 9.222, 8.808], [2.188, 3.916, 7.898], [7.616, 7.802, 9.544], [2.149, 1.732, 11.181], [8.873, 7.211, 5.281], [7.969, 4.474, 8.275], [9.904, 9.843, 5.269], [2.728, 4.519, 6.483], [9.653, 4.319, 12.085], [0.227, 0.651, 5.81], [0.451, 7.987, 6.651], [4.494, 1.259, 5.347], [7.266, 3.338, 12.004], [9.333, 9.735, 9.724], [8.339, 4.48, 9.822], [2.456, 8.356, 9.313], [1.42, 1.476, 9.759], [6.596, 8.221, 11.953], [8.563, 2.838, 5.887], [2.786, 0.369, 11.766], [8.208, 5.837, 5.858], [6.764, 1.875, 9.928], [2.876, 1.287, 7.435], [7.416, 0.676, 12.266], [8.455, 3.114, 7.501], [5.592, 3.574, 5.753], [2.238, 4.886, 12.772], [9.53, 8.482, 6.097], [0.432, 0.506, 7.426], [6.58, 5.996, 5.81], [1.726, 0.815, 5.148], [1.022, 8.176, 10.102], [4.114, 5.325, 6.744], [0.811, 6.047, 8.437], [7.326, 1.817, 5.472], [7.73, 7.473, 11.129], [4.622, 9.648, 12.696], [7.491, 0.498, 13.896], [4.039, 9.898, 11.19], [1.43, 6.865, 7.185], [7.625, 1.913, 11.273], [1.761, 5.754, 6.034], [8.127, 4.572, 11.419], [0.471, 3.877, 9.913], [8.563, 4.352, 5.202], [4.665, 4.824, 11.959], [5.712, 1.647, 7.586], [3.618, 8.473, 10.481], [5.797, 2.002, 6.015], [9.293, 7.754, 11.489], [2.737, 7.598, 7.815], [9.898, 2.016, 5.506], [8.192, 3.1, 21.038], [9.666, 10.1, 22.423], [5.658, 3.035, 17.561], [9.668, 3.1, 22.423], [1.829, 8.349, 21.32], [6.182, 9.938, 17.01], [0.462, 4.848, 22.791], [2.942, 6.599, 21.035], [8.191, 6.773, 16.839], [5.663, 6.601, 20.841], [8.521, 1.351, 22.851], [3.27, 4.85, 22.849], [8.19, 6.603, 21.039], [9.54, 3.946, 18.421], [7.575, 3.218, 18.237], [5.773, 8.189, 13.725], [0.461, 8.35, 22.794], [3.588, 3.809, 14.943], [5.662, 10.1, 20.842], [0.25, 9.984, 14.053], [4.38, 0.73, 18.205], [0.859, 3.136, 18.659], [0.415, 3.099, 20.835], [5.71, 1.349, 22.798], [2.944, 3.1, 21.035], [8.521, 8.352, 22.852], [4.416, 3.098, 22.425], [2.61, 3.085, 17.56], [7.079, 1.351, 21.327], [3.268, 1.35, 22.848], [7.056, 8.348, 19.191], [9.076, 0.863, 14.332], [7.081, 4.851, 21.325], [7.933, 1.398, 16.978], [4.446, 5.164, 13.861], [7.638, 10.124, 18.441], [0.413, 10.098, 20.836], [7.132, 5.069, 19.07], [0.413, 6.6, 20.836], [8.522, 4.852, 22.85], [4.161, 9.424, 17.472], [7.077, 8.351, 21.328], [1.831, 4.848, 21.32], [6.17, 6.183, 14.399], [2.307, 2.487, 15.688], [0.883, 10.117, 18.509], [1.806, 4.964, 19.137], [4.413, 10.099, 22.426], [0.312, 1.746, 17.135], [2.21, 9.609, 17.077], [3.926, 1.15, 15.512], [2.119, 6.731, 18.194], [1.83, 1.35, 21.319], [9.666, 6.6, 22.423], [1.624, 1.34, 19.28], [5.71, 4.849, 22.795], [0.153, 6.733, 17.58], [4.414, 6.598, 22.425], [5.665, 3.099, 20.841], [5.71, 1.373, 16.435], [8.091, 3.786, 16.178], [9.522, 9.752, 18.138], [3.268, 8.35, 22.847], [7.282, 1.44, 19.283], [0.461, 1.351, 22.791], [4.139, 7.494, 18.198], [0.503, 3.403, 15.06], [1.97, 8.879, 14.007], [9.411, 2.32, 15.818], [2.941, 10.1, 21.036], [8.19, 10.101, 21.039], [5.709, 8.35, 22.8], [8.977, 5.985, 18.6], [3.217, 2.918, 11.082], [4.319, 8.841, 15.412], [2.356, 6.65, 16.117], [1.506, 0.904, 14.532], [0.479, 4.86, 13.753], [2.9, 7.823, 14.994], [6.533, 1.563, 14.596], [9.754, 7.162, 16.093], [5.912, 6.769, 18.893], [4.146, 2.55, 18.836], [7.787, 5.518, 15.36], [3.839, 7.041, 13.707], [3.29, 10.493, 14.034], [1.664, 8.369, 19.233], [7.15, 9.477, 14.308], [10.085, 8.734, 15.437], [9.697, 6.026, 14.731]]}, "structure_after_r2SCAN": {"cell_angstrom": [10.5, 10.5, 28.0], "elements": "O O O Si O Si Si Si Si O O O Si O O Si O O Si O Si O O Si O Si O Si O Si O O O O O Si O O Si O Si O O O O O O Si O O O O O O O Si O Si Si Si Si O Si O O O O O Si O O O O Hf O Hf Hf O O O O O O O O O Hf Hf O O O Hf O Hf O O O O Hf O Hf O O O Hf O Hf Hf O O O O Hf Hf Hf O Hf Hf O Hf O O O Hf Hf Hf O O O Hf O Hf O O O O O O O O Hf O O O Mg O O O O Mg Ge O Ge Mg Mg Mg O Mg O O O O", "tags": "101001111001011111000011000010001111110101010010000100011110101101010100221221221222211121211122222122112111212212211112111122121221112121111222111111111111111111", "positions_angstrom": [[2.777, 5.387, 10.041], [8.64, 5.703, 7.429], [2.391, 9.85, 8.823], [5.654, 4.928, 6.619], [6.681, 10.021, 8.728], [5.92, 0.901, 9.006], [10.39, 3.184, 11.197], [3.254, 4.641, 11.414], [1.587, 4.812, 9.106], [6.353, 4.644, 8.065], [8.553, 8.902, 7.31], [0.987, 2.396, 12.067], [1.719, 0.686, 8.41], [9.248, 2.146, 10.776], [7.537, 6.036, 11.718], [10.298, 8.946, 10.803], [4.707, 0.454, 9.996], [0.19, 9.966, 11.967], [2.967, 1.622, 5.84], [2.766, 3.223, 5.529], [8.082, 9.222, 8.808], [2.188, 3.916, 7.898], [7.65, 7.799, 9.539], [2.204, 1.833, 11.139], [8.873, 7.211, 5.281], [7.969, 4.474, 8.275], [9.904, 9.843, 5.269], [2.728, 4.519, 6.483], [9.675, 4.397, 12.095], [0.227, 0.651, 5.81], [0.451, 7.987, 6.651], [4.494, 1.259, 5.347], [7.292, 3.397, 11.942], [9.353, 9.742, 9.691], [8.377, 4.543, 9.805], [2.488, 8.36, 9.32], [1.475, 1.548, 9.722], [6.718, 8.359, 11.94], [8.563, 2.838, 5.887], [2.834, 0.464, 11.712], [8.208, 5.837, 5.858], [6.838, 1.896, 9.872], [2.876, 1.287, 7.435], [7.534, 0.75, 12.211], [8.455, 3.114, 7.501], [5.592, 3.574, 5.753], [2.346, 5.089, 12.665], [9.53, 8.482, 6.097], [0.432, 0.506, 7.426], [6.58, 5.996, 5.81], [1.726, 0.815, 5.148], [1.059, 8.16, 10.103], [4.114, 5.325, 6.744], [0.811, 6.047, 8.437], [7.326, 1.817, 5.472], [7.799, 7.531, 11.132], [4.743, 9.819, 12.625], [7.659, 0.716, 13.848], [4.074, 9.985, 11.156], [1.43, 6.865, 7.185], [7.693, 1.983, 11.214], [1.761, 5.754, 6.034], [8.164, 4.638, 11.401], [0.552, 3.964, 9.971], [8.563, 4.352, 5.202], [4.778, 4.974, 11.836], [5.712, 1.647, 7.586], [3.66, 8.539, 10.471], [5.797, 2.002, 6.015], [9.364, 7.798, 11.48], [2.737, 7.598, 7.815], [9.898, 2.016, 5.506], [8.373, 3.634, 20.878], [9.847, 10.633, 22.263], [5.865, 3.567, 17.386], [9.848, 3.633, 22.263], [2.009, 8.883, 21.16], [6.325, 10.405, 16.877], [0.642, 5.381, 22.63], [3.122, 7.133, 20.875], [8.368, 7.182, 16.699], [5.843, 7.135, 20.681], [8.701, 1.884, 22.691], [3.45, 5.383, 22.689], [8.371, 7.136, 20.879], [9.729, 4.457, 18.253], [7.771, 3.735, 18.086], [5.926, 8.443, 13.72], [0.642, 8.884, 22.633], [3.812, 4.043, 14.803], [5.842, 10.633, 20.682], [0.44, 10.288, 13.916], [4.592, 1.263, 18.081], [1.044, 3.653, 18.509], [0.596, 3.632, 20.675], [5.891, 1.883, 22.638], [3.125, 3.633, 20.874], [8.702, 8.885, 22.692], [4.596, 3.632, 22.265], [2.779, 3.55, 17.392], [7.26, 1.884, 21.167], [3.449, 1.884, 22.688], [7.26, 8.83, 19.039], [9.24, 1.148, 14.215], [7.261, 5.384, 21.165], [8.094, 1.823, 16.835], [4.661, 5.39, 13.736], [7.798, 10.622, 18.316], [0.593, 10.632, 20.676], [7.308, 5.577, 18.922], [0.594, 7.134, 20.676], [8.703, 5.386, 22.69], [4.28, 9.969, 17.31], [7.258, 8.885, 21.168], [2.012, 5.382, 21.16], [6.345, 6.451, 14.32], [2.461, 2.783, 15.584], [1.025, 10.659, 18.368], [2.021, 5.445, 18.999], [4.593, 10.633, 22.266], [0.487, 2.164, 17.01], [2.34, 10.179, 16.92], [4.113, 1.423, 15.46], [2.292, 7.239, 18.123], [2.01, 1.884, 21.159], [9.847, 7.134, 22.262], [1.801, 1.865, 19.132], [5.891, 5.382, 22.635], [0.321, 7.245, 17.517], [4.594, 7.132, 22.265], [5.846, 3.632, 20.681], [5.9, 1.844, 16.327], [8.314, 4.167, 15.997], [9.673, 10.237, 18.01], [3.449, 8.883, 22.687], [7.471, 1.971, 19.122], [0.642, 1.884, 22.63], [4.294, 8.039, 18.051], [0.691, 3.704, 14.894], [2.114, 9.125, 13.901], [9.583, 2.659, 15.667], [3.121, 10.634, 20.875], [8.37, 10.634, 20.878], [5.89, 8.883, 22.64], [9.136, 6.531, 18.529], [3.266, 3.029, 11.06], [4.444, 9.163, 15.288], [2.508, 7.006, 16.079], [1.708, 1.189, 14.417], [0.641, 5.201, 13.67], [3.062, 8.087, 14.886], [6.697, 1.83, 14.46], [9.944, 7.58, 16.005], [6.072, 7.299, 18.732], [4.351, 3.096, 18.678], [8.022, 5.908, 15.238], [3.99, 7.245, 13.642], [3.478, 10.737, 14.014], [1.859, 8.924, 19.081], [7.321, 9.706, 14.297], [10.23, 9.151, 15.337], [9.943, 6.428, 14.649]]}, "run_times": ["melt and quench of 2 cells with the learned potential PET-MAD, 64 runs (162 atoms): 1,965 to 5,062 s each on 4 vCPUs (AMD EPYC, Intel Xeon).", "r²SCAN relaxation, 128 runs (162 atoms): 95 to 1,274 s each on 16 vCPUs (AMD EPYC, Intel Xeon).", "HSE06 single point, 3 runs (162 atoms): 422 to 584 s each on 16 vCPUs (AMD EPYC)."]}